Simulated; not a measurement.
{"formula": "C2H2N4O12", "space_group": "P2_1/c", "property": "Bader charges", "method": {"name": "r²SCAN+rVV10, with Bader's analysis of the density", "program": "our DFT code", "known_error": "In our tests on over 100 crystals, our DFT code's and VASP's mean charges of an element differed by 0.01 e in the median, and by about 0.3 e at most, in perchlorates, where our DFT code's match a calculation with all the electrons."}, "notes": ["Sites are numbered by element in the order of the structure's list, and are given only where an element's atoms differ by 0.05 e or more.", "A Bader charge is not an oxidation state: in a salt it's usually smaller, and in an alloy it also counts how the atoms share the space.", "Our own script averages the atoms' charges, and gives any maximum of the density on a bond between two like atoms of a non-metal or metalloid to those atoms.", "The remaining notes are on the crystal's structure and ground state.", "In a crystal of molecules, the gap in r²SCAN+rVV10 was typically 35 to 45% narrower than by G₀W₀ in our tests."], "values": {"mean_charges_e": {"C": 0.99, "H": 0.18, "N": 0.9, "O": -0.5}, "charges_of_unlike_sites_e": {"O1": -0.69, "O2": -0.71, "O3": -0.39, "O4": -0.4, "O5": -0.38, "O6": -0.39}, "mean_basin_volumes_Å3": {"C": 5.1, "H": 4.5, "N": 6.0, "O": 14.3}}, "structure": {"cell": {"a": 7.492, "b": 7.23, "c": 8.07, "beta": 97.43}, "sites": [["C", "4e", 0.0949, 0.0273, 0.0402], ["H", "4e", 0.1925, 0.0196, 0.9511], ["N", "4e", 0.2013, 0.1543, 0.5436], ["N", "4e", 0.326, 0.6192, 0.7306], ["O", "4e", 0.0834, 0.2081, 0.1043], ["O", "4e", 0.1325, 0.5957, 0.674], ["O", "4e", 0.1902, 0.0101, 0.6136], ["O", "4e", 0.288, 0.199, 0.4358], ["O", "4e", 0.3503, 0.7197, 0.848], ["O", "4e", 0.4274, 0.5358, 0.6558]], "relaxed_in": "r²SCAN+rVV10", "starting_structure": "a measured one from the Crystallography Open Database"}, "ground_state": {"method": "r²SCAN+rVV10", "program": "our DFT code", "energy_above_hull_meV_per_atom": 375, "magnetic_order": "none"}, "notes_on_the_results": {"notes": ["The remaining notes are on the crystal's structure and ground state.", "Its volume ends 5% smaller than in the measured structure from which it began. The calculation leaves out thermal and zero-point expansion."]}, "run_times": {"this_property": ["Our DFT code, r²SCAN+rVV10 single point with Bader charges (40 atoms, 90 k-points): 19 s on 16 vCPUs (AMD EPYC)."]}}